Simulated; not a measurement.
{"formula": "Ni1.5Co1.5B", "space_group": "Pnma", "property": "random alloy", "of": {"alloy": "(Ni1-xCox)3B", "x": 0.5}, "method": {"name": "r²SCAN on a special quasirandom cell of 64 atoms, at 0 K and without the entropy of mixing", "program": "The DFT code, and icet 4.0 for the arrangement", "known_error": "We have no test on such alloys, and in our tests on eight alloys of two metals, the mixing energy missed the measured or fitted one by 17 meV per atom on average, and by 48 in Cu–Au."}, "notes": ["In our tests on metals, r²SCAN made strong magnets' moments 14% too large on average, and gave moments to many that have no magnetic order, which can also shift a mixing energy.", "Ni is spread evenly over 2 kinds of site, though real atoms may prefer one.", "r²SCAN puts the magnetic metals Cr, Fe and Co too low in energy beside many of their compounds, so one that has been made can seem unstable, most of all where that element is among its competing phases. In our tests, the formation energies of CoSb, Co₂P, Zr₂Co, HfCo₂, FeGe, FeSi and Cr₃Si lay about 0.1 to 0.2 eV per atom above measured ones, but those of Pt's alloys with Cr or Fe (CrPt₃, FePt, FePt₃ and Fe₃Pt) lay about as far below."], "structure": {"cell": {"a": 5.158, "b": 6.553, "c": 4.381}, "sites": [[{"Ni": 0.5, "Co": 0.5}, "4c", 0.0248, 0.25, 0.1304], [{"Ni": 0.5, "Co": 0.5}, "8d", 0.1814, 0.0601, 0.6533], ["B", "4c", 0.3811, 0.25, 0.9398]], "relaxed_in": "r²SCAN", "starting_structure": "one between the relaxed Ni3B and Co3B, both begun in the structure of Ni3B, which is a measured one from the Crystallography Open Database"}, "values": {"mixing_energy_meV_per_atom": 21.6, "interaction_parameter_eV_per_shared_site": 0.115, "formation_energy_eV_per_atom": -0.153, "net_spin_moment_μB_per_atom": 0.62, "mean_sizes_of_spin_moments_in_atomic_spheres_μB": {"Ni": 0.22, "Co": 1.55, "B": 0.06}, "density_g_per_cm3": 8.4, "volume_Å3_per_atom": 9.26, "volume_above_vegards_law_percent": 0.7}, "ground_state": {"method": "r²SCAN", "program": "dft", "energy_above_hull_meV_per_atom": 45}, "notes_on_the_results": {"notes": ["Among measured and predicted phases the hull is of Ni2B (I4/mcm), Co and CoB (Pnma), and lies 23 meV per atom below the end members in this structure, from which the mixing energy is taken.", "The mixing energy takes the end members on the cell's own k-points, and would be 21.6 meV per atom with them on their usual meshes. In our tests on small cells of metals, the k-points left errors of up to 4 meV per atom in the mixing energy.", "The cell's spins were started in the ferromagnetic order that was found for Co3B. No other start was tried, so a lower state may exist, and a real alloy's spins may be disordered. The mixing energy is taken from each end member's own lowest state, which for Ni3B has no moments.", "The structure is the supercell's average, in Ni3B's symmetry, and the atoms lie up to 0.06 Å from its sites. A learned potential took the relaxation's first steps, and DFT finished it.", "The formation energy is relative to ferromagnetic fcc Ni, ferromagnetic fcc Co (lower in r²SCAN than its usual form) and α-rhombohedral B."]}, "run_times": {"this_property": ["r²SCAN single point, 10 runs (16 atoms): from 16 s (72 k-points, spin-polarised) to 74 s (240 k-points, spin-polarised, light settings) on 4 vCPUs, summing to 6.2 min.", "r²SCAN single point, 2 runs (16 atoms, 240 k-points, spin-polarised, light settings): 11 to 12 s each on 16 vCPUs (AMD EPYC).", "r²SCAN relaxation (16 atoms, 240 k-points, 8 steps): 29 s on 16 vCPUs (Intel Xeon).", "r²SCAN single point with band energies (16 atoms, 320 k-points, bands at 270 k-points): 36 s on 4 vCPUs (AMD EPYC 9R45).", "The learned potential PET-OMat, first guess at the structure, which DFT may not use (16 atoms): 8 s on 4 vCPUs (AMD EPYC).", "r²SCAN single point, 2 runs (16 atoms): 19 s (72 k-points, spin-polarised) and 20 s (240 k-points, light settings) on 4 vCPUs (Intel Xeon).", "r²SCAN single point, 16 runs: from 7 s (16 atoms, 240 k-points, spin-polarised, light settings) to 17 min (64 atoms, 192 k-points, spin-polarised) on 16 vCPUs, summing to 24 min.", "r²SCAN relaxation, 5 runs (spin-polarised): from 10 s (16 atoms, 240 k-points, 5 steps) to 7.1 min (64 atoms, 80 k-points, 7 steps) on 16 vCPUs, summing to 10 min.", "r²SCAN single point with band energies (16 atoms, 560 k-points, bands at 270 k-points, spin-polarised): 67 s on 16 vCPUs (Intel Xeon).", "The learned potential PET-OMat, relaxations of the shaken end members, with the choice of their supercell (64 atoms): 18 s on 4 vCPUs (Intel Xeon).", "icet and the learned potential PET-OMat, search for a special quasirandom structure, and its relaxation to start DFT from (64 atoms): 33 s on 4 vCPUs (AMD EPYC).", "Together these used 10 vCPU-hours.", "Its runs, timed or not, include those on its pure end members."]}}